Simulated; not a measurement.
{"formula": "C10H26Cl2MgN6O8", "space_group": "P-1", "property": "orbital make-up of the electronic states", "method": {"name": "r²SCAN+rVV10, with Löwdin's projections of the states", "program": "our DFT code", "known_error": "In our tests on 61 crystals, our DFT code and VASP agreed within 0.05 eV on a centre and 1 point on a share nine times in ten, but another choice of orbitals often changes a share by 10 to 60% of itself, and typically moves a centre by 0.1 eV, or by 0.3 for an early metal's d and 0.7 for a metal's p."}, "notes": ["Our DFT code projects the states on free atoms' orbitals, made orthogonal by Löwdin's method, and our own script averages over energy, so counts and shares are approximate.", "A shell's centre is the mean energy of the middle 80% of its filled states, over all its element's atoms, and its marks are the means around their 10% and 90% points. Its count includes its share of the bonds, so a formally empty shell has one too.", "Energies are from the valence-band top, and states are counted down to −12 eV. A shell may have gaps between its marks, so its centre is a mean and needn't be a level. Weight in a distant band can pull a mark far out, and the centre too.", "The shares of the highest filled and the lowest empty state are means over any states that are degenerate with them. Those within 0.3 eV can differ, since a flatter band nearby can outweigh that state.", "The rest of the states lies in shells that aren't named, such as most elements' outer s, or in no orbital, as between the atoms. Most metals' empty p shells aren't projected on, so their neighbours' counts and shares take in part of that weight.", "The remaining notes are on the crystal's structure and ground state.", "In a crystal of molecules, the gap in r²SCAN+rVV10 was typically 35 to 45% narrower than by G₀W₀ in our tests."], "caution": "Some of these results are doubtful; see the notes after them.", "values": {"filled_shells": {"N 2p": {"electrons_per_atom": 3.7, "centre_eV": -4.95, "lower_mark_eV": -10.3, "upper_mark_eV": -0.7}, "H 1s": {"electrons_per_atom": 0.5, "centre_eV": -6.39, "lower_mark_eV": -9.2, "upper_mark_eV": -3.5}, "C 2p": {"electrons_per_atom": 2.6, "centre_eV": -5.57, "lower_mark_eV": -9.8, "upper_mark_eV": -1.9}, "O 2p": {"electrons_per_atom": 5.0, "centre_eV": -4.02, "lower_mark_eV": -7.9, "upper_mark_eV": -1.4}, "Cl 3p": {"electrons_per_atom": 5.7, "centre_eV": -1.25, "lower_mark_eV": -2.1, "upper_mark_eV": -1.1}}, "shares_within_0.3_eV_of_the_valence_band_top_percent": {"C 2p": 42, "N 2p": 41, "O 2p": 11, "H 1s": 3, "Cl 3p": 1, "the rest": 1}, "shares_within_0.3_eV_of_the_conduction_band_bottom_percent": {"C 2p": 64, "N 2p": 26, "H 1s": 2, "O 2p": 1, "the rest": 6}, "shares_of_the_highest_filled_state_percent": {"C 2p": 42, "N 2p": 40, "O 2p": 13, "H 1s": 3, "Cl 3p": 1, "the rest": 1}, "shares_of_the_lowest_empty_state_percent": {"C 2p": 65, "N 2p": 26, "H 1s": 2, "O 2p": 1, "the rest": 7}}, "structure": {"cell": {"a": 7.446, "b": 7.473, "c": 10.121, "alpha": 104.09, "beta": 93.72, "gamma": 116.58}, "sites": [["N", "2i", 0.1209, 0.8455, 0.6071], ["N", "2i", 0.1137, 0.3298, 0.608], ["N", "2i", 0.438, 0.8656, 0.6277], ["H", "2i", 0.0282, 0.4713, 0.7765], ["H", "2i", 0.1392, 0.863, 0.7817], ["H", "2i", 0.1148, 0.0056, 0.2553], ["H", "2i", 0.1596, 0.8454, 0.1469], ["H", "2i", 0.239, 0.8337, 0.9162], ["H", "2i", 0.2851, 0.4072, 0.0722], ["H", "2i", 0.3142, 0.6359, 0.3571], ["H", "2i", 0.3222, 0.2477, 0.6887], ["H", "2i", 0.3201, 0.4729, 0.7963], ["H", "2i", 0.3883, 0.2694, 0.0239], ["H", "2i", 0.4358, 0.4902, 0.6485], ["H", "2i", 0.4787, 0.9716, 0.7236], ["H", "2i", 0.4521, 0.1625, 0.412], ["Mg", "1a", 0, 0, 0], ["C", "2i", 0.0212, 0.6184, 0.3326], ["C", "2i", 0.0642, 0.2162, 0.468], ["C", "2i", 0.2076, 0.6769, 0.4063], ["C", "2i", 0.2564, 0.7976, 0.5478], ["C", "2i", 0.3112, 0.3887, 0.69], ["O", "2i", 0.0646, 0.902, 0.1612], ["O", "2i", 0.1262, 0.8489, 0.8765], ["O", "2i", 0.1948, 0.1755, 0.4163], ["O", "2i", 0.2803, 0.2746, 0.0723], ["Cl", "2i", 0.3669, 0.7316, 0.0746]], "relaxed_in": "r²SCAN+rVV10", "starting_structure": "a measured one from the Crystallography Open Database"}, "ground_state": {"method": "r²SCAN+rVV10", "program": "our DFT code", "energy_above_hull_meV_per_atom": 100, "magnetic_order": "none"}, "notes_on_the_results": {"notes": ["What a shell has below the lowest energy that is counted, as in the 2s bands of N, O and F, is left out, so its count can be short. That limit may run through a band here, so the marks and centres of N 2p may depend on it.", "The remaining notes are on the crystal's structure and ground state.", "Its volume ends 11% smaller and its cell's b ends 6% shorter than in the measured structure from which it began. The calculation leaves out thermal and zero-point expansion."]}, "run_times": {"this_property": ["Our DFT code, r²SCAN+rVV10 single point with density of states (53 atoms, 48 k-points, 486-point k-mesh for the density of states): 90 s on 16 vCPUs (AMD EPYC)."]}}